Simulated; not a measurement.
{"formula": "MgCoZn11", "space_group": "C2/m", "property": "plasma frequency and Fermi velocity", "method": {"name": "r²SCAN", "program": "The DFT code and BoltzTraP2 26.3.1", "known_error": "In our tests on 28 metals, its plasma frequencies missed the measured ones by 13% in the median and were mostly too high, most of all in the magnets Fe and FeSn, at 1.7 and 2.6 times the measured."}, "notes": ["BoltzTraP2 interpolated the bands from 3274 irreducible k-points. The sums over the Fermi surface are at 300 K, without spin–orbit coupling. The plasma frequency is Drude's, unscreened. All electrons are taken to have one mean free path λ, which isn't calculated. Correlations that make electrons heavier are left out.", "These are the figures of the magnetic order that is given, and can change much with that order.", "The remaining notes are on the crystal's structure and ground state.", "r²SCAN puts the magnetic metals Cr, Fe and Co too low in energy beside many of their compounds, so one that has been made can seem unstable, most of all where that element is among its competing phases."], "caution": "The crystal's structure or ground state is in some doubt; see the notes after the results.", "values": {"plasma_frequency_eV": 3.97, "rms_fermi_velocity_1e5_m_per_s": 4.93, "resistivity_times_mean_free_path_1e-16_ohm_m2": 17.0, "lowest_plasma_frequency_eV": 3.38, "highest_plasma_frequency_eV": 4.26, "resistivity_times_mean_free_path_along_best_axis_1e-16_ohm_m2": 15.1, "resistivity_times_mean_free_path_along_worst_axis_1e-16_ohm_m2": 21.1}, "structure": {"cell": {"a": 5.025, "b": 12.459, "c": 6.469, "beta": 111.61}, "sites": [["Mg", "2a", 0, 0, 0], ["Co", "2c", 0, 0, 0.5], ["Zn", "2d", 0, 0.5, 0.5], ["Zn", "4e", 0.25, 0.25, 0], ["Zn", "8j", 0.1199, 0.3933, 0.2177], ["Zn", "8j", 0.1588, 0.1691, 0.3558]], "relaxed_in": "r²SCAN", "starting_structure": "a calculated one from the Alexandria database"}, "ground_state": {"method": "r²SCAN", "program": "dft", "energy_above_hull_meV_per_atom": 53, "magnetic_order": "antiferromagnetic"}, "notes_on_the_results": {"notes": ["The plasma frequency is 4.26 eV at 20° from [101], 4.22 at 5° from [10−1] and 3.38 along b, with a root mean square of 3.97. On their own k-mesh, these sums have 0.36 states per eV and atom at the Fermi level.", "The resistivity times λ is 15.1 × 10⁻¹⁶ Ω m² normal to the ab plane, 15.8 along a and 21.1 along b, with a harmonic mean of 17.0.", "The remaining notes are on the crystal's structure and ground state.", "Only some starts reach its moments, and DFT often gives such a metal moments that the real one lacks, so this one's may not be real."]}, "run_times": {"this_property": ["r²SCAN single point with band energies, 14 runs (26 atoms, 240 k-points, spin-polarised): from 89 s (bands at 64 k-points) to 4.7 min (bands at 654 k-points) on 16 vCPUs (AMD EPYC), summing to 50 min.", "BoltzTraP2, band interpolation and Boltzmann transport, 4 runs (26 atoms, 16 bands): from 4 s (64 irreducible k-points) to 14 s (1,194 irreducible k-points) on 4 vCPUs (Intel Xeon), summing to 31 s.", "BoltzTraP2, band interpolation and Boltzmann transport (26 atoms, 16 bands, 3,274 irreducible k-points): 32 s on 32 vCPUs (AMD EPYC).", "Together these used 14 vCPU-hours."]}}